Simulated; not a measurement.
{"formula": "Na2CdPuSe4", "space_group": "P2/m", "property": "magnetic ground state among collinear orders", "method": {"name": "r²SCAN+rVV10", "program": "dft", "known_error": "On compounds of Ce, Yb and the actinides in our tests, it told rightly whether a magnet has a net moment or is an antiferromagnet in 29 of 41, and gave moments to 30 of 43 that have no magnetic order."}, "notes": ["The moments are spins alone, and a site's is that within a sphere whose radius is about 0.4 of its atom's shortest bond.", "A label such as Se1 counts that element's sites, in the structure's order.", "The values with spin–orbit coupling rest on a further run, with no atom moved and the spins started along c. All the others leave it out. A small change in an actinide's spin doesn't show that the coupling matters little.", "A partly filled 5f shell has several states in r²SCAN, and a calculation can end in one that is up to 0.1 eV per atom above the lowest, with another gap and another ranking of the magnetic orders.", "The moments on plutonium are the spins alone, without the orbital moment, which opposes the spin and is usually as large or larger. The real moments on plutonium, and their order, may be quite different, or they may vanish. With five 5f electrons plutonium's real moment is about 1 μB at most, and with six it is zero, so a larger spin here doesn't mean a larger real moment.", "The fillings of the 5f orbitals in these states weren't compared, so some of the difference between them may not be a coupling of the spins.", "r²SCAN puts the filled 5f levels of plutonium too high and the empty ones too low, so the real gap may be much wider than r²SCAN's."], "caution": "Some of these results are doubtful; see the notes after them.", "values": {"magnetic_order": "antiferromagnetic", "kind_of_order_is_decided_in_this_method": true, "net_moment_μB_per_formula_unit": 0.0, "site_moments_μB": {"Pu": [4.22, -4.22], "Se1": [0.08, -0.08]}, "with_spin_orbit": {"sizes_of_spin_moments_μB": {"Pu": 3.94}}, "without_it_on_the_same_k_points": {"sizes_of_spin_moments_μB": {"Pu": 4.22}}, "list_of_orders": [{"order": "spins opposed in all of the Pu–Pu pairs at 4.11 Å, none at 6.99 Å and half at 7.33 Å", "energy_meV_per_magnetic_atom": -28}, {"order": "the ground state's order (spins opposed in all of the Pu–Pu pairs at 4.11 Å, none at 6.99 Å and all at 7.33 Å)", "energy_meV_per_magnetic_atom": -27}, {"order": "spins opposed in all of the Pu–Pu pairs at 4.11 Å, half at 6.99 Å and none at 7.33 Å", "energy_meV_per_magnetic_atom": -27}, {"order": "spins opposed in all of the Pu–Pu pairs at 4.11 Å, all at 6.99 Å and none at 7.33 Å", "energy_meV_per_magnetic_atom": -27}, {"order": "parallel spins", "energy_meV_per_magnetic_atom": 0}]}, "structure": {"cell": {"a": 6.961, "b": 4.124, "c": 7.3, "beta": 109.34}, "sites": [["Na", "1a", 0, 0, 0], ["Na", "1e", 0.5, 0.5, 0], ["Cd", "1f", 0, 0.5, 0.5], ["Pu", "1g", 0.5, 0, 0.5], ["Se", "2m", 0.2447, 0, 0.7276], ["Se", "2n", 0.2608, 0.5, 0.2639]], "relaxed_in": "r²SCAN+rVV10", "starting_structure": "a calculated one from the Alexandria database"}, "ground_state": {"method": "r²SCAN+rVV10", "program": "dft", "energy_above_hull_meV_per_atom": 27}, "notes_on_the_results": {"notes": ["By their coarse meshes of k-points, the list's energies can be several meV off.", "Spins are opposed in all of the Pu–Pu pairs at 4.12 Å. The spins form alternating (011) layers, 3.5 Å apart.", "This is the lowest state found from 11 collinear starts. The list's distances and energies, per Pu, are from rougher runs with fewer k-points, on the structure relaxed from parallel spins. With the two compared states relaxed and with the full k-points, this state lies 32 meV per Pu below parallel spins. The list leaves out further states, from −27 up."]}}